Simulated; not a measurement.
{"formula": "Y2Mg3Pd2", "space_group": "C2/m", "property": "plasma frequency and Fermi velocity", "method": {"name": "r²SCAN", "program": "The DFT code and BoltzTraP2 26.3.1", "known_error": "In our tests on 28 metals, its plasma frequencies missed the measured ones by 13% in the median and were mostly too high, most of all in the magnets Fe and FeSn, at 1.7 and 2.6 times the measured."}, "notes": ["BoltzTraP2 interpolated the bands from 988 irreducible k-points. The sums over the Fermi surface are at 300 K, without spin–orbit coupling. The plasma frequency is Drude's, unscreened. All electrons are taken to have one mean free path λ, which isn't calculated. Correlations that make electrons heavier are left out."], "values": {"plasma_frequency_eV": 4.04, "rms_fermi_velocity_1e5_m_per_s": 5.36, "resistivity_times_mean_free_path_1e-16_ohm_m2": 17.1, "lowest_plasma_frequency_eV": 3.31, "highest_plasma_frequency_eV": 4.56, "resistivity_times_mean_free_path_along_best_axis_1e-16_ohm_m2": 13.7, "resistivity_times_mean_free_path_along_worst_axis_1e-16_ohm_m2": 25.7}, "structure": {"cell": {"a": 10.297, "b": 4.028, "c": 7.569, "beta": 96.12}, "sites": [["Y", "4i", 0.376, 0, 0.6417], ["Mg", "2a", 0, 0, 0], ["Mg", "4i", 0.3139, 0, 0.1365], ["Pd", "4i", 0.0918, 0, 0.6503]], "relaxed_in": "r²SCAN", "starting_structure": "a calculated one from the Alexandria database"}, "ground_state": {"method": "r²SCAN", "program": "dft", "energy_above_hull_meV_per_atom": 45, "magnetic_order": "none"}, "notes_on_the_results": {"notes": ["The plasma frequency is 4.56 eV along b, 4.15 at 5° from the normal to the ab plane and 3.31 at 5° from a, with a root mean square of 4.04. On their own k-mesh, these sums have 0.48 states per eV and atom at the Fermi level.", "The resistivity times λ is 13.7 × 10⁻¹⁶ Ω m² along b, 15.6 at 8° from the normal to the ab plane and 25.7 at 8° from a, with a harmonic mean of 17.1.", "The remaining notes are on the crystal's structure and ground state.", "Another structure of this formula, one from Alexandria in space group C2/m too but with its atoms arranged differently, lies 39 meV per atom below the crystal."]}, "run_times": {"this_property": ["r²SCAN single point with band energies, 5 runs (7 atoms, 300 k-points): from 7 s (bands at 396 k-points) to 16 s (bands at 320 k-points) on 16 vCPUs, summing to 55 s.", "BoltzTraP2, band interpolation and Boltzmann transport, 3 runs (7 atoms): from 5 s (6 bands, 396 irreducible k-points) to 9 s (6 bands, 988 irreducible k-points) on 4 vCPUs (Intel Xeon), summing to 20 s.", "Together these used 16 vCPU-minutes."]}}